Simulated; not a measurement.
{"formula": "RbNCl", "space_group": "P2_1/c", "property": "spin–orbit splittings at the band edges", "method": {"name": "r²SCAN with spin–orbit coupling", "program": "dft", "known_error": "In our tests on 11 semiconductors with no atom heavier than tellurium, r²SCAN's split-off energies were typically 5% under the measured ones (in Carrier and Wei, arXiv:cond-mat/0403409), while its gaps are usually too narrow, and its spin splittings have had only one test against measurement (Sakano et al., arXiv:1205.3005)."}, "notes": ["The bands, and so the gap, were made self-consistent with spin–orbit coupling, with no atom moved.", "The crystal has an inversion, which with time reversal keeps every level twofold, so no band's spins are split.", "The remaining notes are on the crystal's structure and ground state.", "The gap in r²SCAN+rVV10 is typically 20 to 30% too narrow, by our tests."], "structure": {"cell": {"a": 9.894, "b": 4.569, "c": 9.163, "beta": 87.69}, "sites": [["Rb", "4e", 0.1635, 0.2487, 0.3672], ["N", "4e", 0.4633, 0.0585, 0.9679], ["Cl", "4e", 0.1653, 0.7483, 0.1179]], "relaxed_in": "r²SCAN+rVV10", "starting_structure": "a calculated one from the Alexandria database"}, "values": {"r²SCAN_gap_without_the_coupling_eV": 4.35, "r²SCAN_gap_with_the_coupling_eV": 4.31, "valence_top_at": "Γ", "conduction_bottom_at": "Γ", "valence_spin_splitting_meV": 0, "valence_spin_splitting_coefficient_α_eV_Å": 0, "conduction_spin_splitting_meV": 0, "conduction_spin_splitting_coefficient_α_eV_Å": 0}, "ground_state": {"method": "r²SCAN+rVV10", "program": "dft", "energy_above_hull_meV_per_atom": 57, "magnetic_order": "none"}, "notes_on_the_results": {"notes": ["Without the coupling, neither edge is a threefold level that lies clear of the other bands, so no split-off energy is given."]}, "run_times": {"this_property": ["r²SCAN single point, 2 runs (12 atoms): 7 s (24 k-points) and 21 s (96 k-points) on 4 vCPUs (Intel Xeon).", "r²SCAN single point with band energies (12 atoms, 24 k-points, bands at 71 k-points): 9 s on 16 vCPUs (Intel Xeon).", "r²SCAN single point with band energies (12 atoms, 24 k-points, bands at 10 k-points): 12 s on 4 vCPUs (Intel Xeon).", "r²SCAN+SOC single point with band energies (12 atoms, 24 k-points, with a search for the band edges over many further k-points): 12 s on 16 vCPUs (Intel Xeon).", "Together these used 8.3 vCPU-minutes."]}}